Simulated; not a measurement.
{"formula": "WMo2Se6", "space_group": "P3m1", "property": "phonon spectrum", "method": {"name": "harmonic phonons by finite displacements in r²SCAN+rVV10", "program": "Our DFT code for the forces and phonopy 4.13 for the interpolation, with our own scripts for the force constants and sums", "known_error": "In our tests of r²SCAN, 11 of 136 crystals with a measured structure had an imaginary mode, and in 7 crystals whose lowest mode was at 20i to 73i cm⁻¹, VASP's lay within 9 cm⁻¹ of it."}, "notes": ["The force constants are from frozen waves at 4 distinct wavevectors, on a superlattice that is at least 6 Å across.", "The LO–TO splitting is from Born charges and ε∞ found by perturbation theory in our DFT code with r²SCAN.", "The zone's boundary is listed only where a wave doubles the cell.", "The dispersion's lines are in the reciprocal axes of the conventional cell, and run from Γ up to the wave that doubles the primitive cell. A point with * is interpolated, which is least sure for the lowest branches, and can make a real mode imaginary. At ζ = 0 the longitudinal modes have their shift for that direction. On a superlattice under 10 Å across, a low mode with * can be off by half or more, as one was in our test of HfVGe.", "A negative frequency is an imaginary one.", "The values leave out spin–orbit coupling."], "caution": "Some of these results are doubtful; see the notes after them.", "structure": {"cell": {"a": 3.303, "c": 20.275}, "sites": [["W", "1a", 0, 0, 0], ["Mo", "1a", 0, 0, 0.3535], ["Mo", "1b", "1/3", "2/3", 0.6765], ["Se", "1a", 0, 0, 0.5947], ["Se", "1a", 0, 0, 0.7583], ["Se", "1b", "1/3", "2/3", 0.0821], ["Se", "1b", "1/3", "2/3", 0.2718], ["Se", "1b", "1/3", "2/3", 0.4353], ["Se", "1b", "1/3", "2/3", 0.9179]], "relaxed_in": "r²SCAN+rVV10", "starting_structure": "a calculated one from the Alexandria database"}, "values": {"has_imaginary_modes": true, "most_imaginary_frequency_cm-1": -9, "most_imaginary_at": "A", "highest_frequency_cm-1": 355, "optical_frequencies_at_gamma_cm-1": [4, 4, 21, 21, 31, 37, 168, 168, 169, 169, 175, 175, 244, 246, 248, 248, 252, 287, 287, 287, 287, 309, 354, 355], "frequencies_at_zone_boundary_cm-1": {"A": [-9, -9, 12, 12, 18, 20, 20, 20, 40, 168, 168, 169, 169, 175, 175, 244, 246, 248, 248, 252, 287, 287, 287, 287, 309, 355, 355], "M": [99, 109, 111, 123, 130, 135, 139, 162, 163, 184, 185, 193, 204, 207, 214, 222, 223, 231, 241, 259, 265, 282, 282, 295, 295, 297, 298], "L": [99, 109, 111, 123, 130, 135, 139, 162, 163, 184, 185, 193, 204, 207, 214, 222, 223, 231, 241, 259, 265, 282, 282, 295, 295, 297, 298]}, "dispersion_cm-1": {"(ζ, 0, 0)": {"ζ = 0": [0, 0, 0, 4, 4, 21, 21, 31, 37, 168, 168, 169, 169, 175, 175, 244, 246, 248, 248, 252, 287, 287, 287, 290, 309, 354, 355], "ζ = 1/4*": [68, 75, 75, 78, 83, 85, 100, 120, 121, 176, 177, 184, 194, 196, 202, 225, 225, 227, 245, 267, 284, 285, 285, 298, 299, 327, 327], "ζ = 1/2": [99, 109, 111, 123, 130, 135, 139, 162, 163, 184, 185, 193, 204, 207, 214, 222, 223, 231, 241, 259, 265, 282, 282, 295, 295, 297, 298]}, "(ζ, ζ, 0)": {"ζ = 0": [0, 0, 0, 4, 4, 21, 21, 31, 37, 168, 168, 169, 169, 175, 175, 244, 246, 248, 248, 252, 287, 287, 287, 290, 309, 354, 355], "ζ = 1/3*": [126, 128, 138, 141, 143, 154, 154, 162, 163, 196, 197, 200, 201, 204, 204, 206, 210, 213, 245, 253, 267, 279, 279, 290, 291, 296, 296], "ζ = 1/2": [99, 109, 111, 123, 130, 135, 139, 162, 163, 184, 185, 193, 204, 207, 214, 222, 223, 231, 241, 259, 265, 282, 282, 295, 295, 297, 298]}, "(0, 0, ζ)": {"ζ = 0": [0, 0, 0, 4, 4, 21, 21, 31, 37, 168, 168, 169, 169, 175, 175, 244, 246, 248, 248, 252, 287, 287, 287, 287, 309, 355, 355], "ζ = 1/4*": [-8, -8, 10, 10, 10, 21, 21, 27, 39, 168, 168, 169, 169, 175, 175, 244, 246, 248, 248, 252, 287, 287, 287, 287, 309, 355, 355], "ζ = 1/2": [-9, -9, 12, 12, 18, 20, 20, 20, 40, 168, 168, 169, 169, 175, 175, 244, 246, 248, 248, 252, 287, 287, 287, 287, 309, 355, 355]}}, "density_of_states": {"bin_width_cm-1": 20, "percent_of_modes": [0, 1, 2, 3, 5, 7, 9, 5, 4, 11, 12, 6, 6, 6, 17, 3, 1, 1], "percent_imaginary": "<0.1"}, "mean_frequency_cm-1": null, "zero_point_energy_meV_per_atom": null, "vibrational_entropy_J_per_K_mol_atoms": null, "isochoric_heat_capacity_J_per_K_mol_atoms": null}, "ground_state": {"method": "r²SCAN+rVV10", "program": "our DFT code", "energy_above_hull_meV_per_atom": 9, "magnetic_order": "none"}, "notes_on_the_results": {"notes": ["There are imaginary modes at 1 of the 4 wavevectors that were calculated. The lowest calculated mode is 9i cm⁻¹ at A. It has 56% of its kinetic energy on Se, 22% on Mo and 22% on W, and moves the atoms mostly perpendicular to c. So the crystal would probably distort at 0 K, unless zero-point motion prevents it. Heat can make such a structure stable, which harmonic phonons can't show.", "The optical frequencies at Γ are without the shift of the longitudinal modes, which takes none above the highest.", "The sums over the modes don't count as values, since they need every mode to be real. With every imaginary mode taken as a real one of the same size, the sums over the zone give a mean frequency of 199 cm⁻¹, a zero-point energy of 37.1 meV per atom, and at 298 K an entropy of 29.4 and a heat capacity of 22.9 J/(K·mol of atoms).", "The remaining notes are on the crystal's structure and ground state.", "At its size, the gap in r²SCAN+rVV10 is typically 20 to 40% too narrow, by our tests, and can be under half the real one."]}, "run_times": {"this_property": ["Our DFT code, r²SCAN+rVV10 single point (9 atoms, 200 k-points): 19 s on 4 vCPUs (AMD EPYC).", "Our DFT code, r²SCAN+rVV10 single point, 63 runs: from 11 s (9 atoms, 200 k-points) to 31 s (18 atoms, 100 k-points) on 16 vCPUs (AMD EPYC), summing to 24 min.", "Our DFT code, r²SCAN DFPT permittivity and Born charges with their ground state (9 atoms, 144 k-points, further k-points of its own for the field's response): 29 s on 16 vCPUs (AMD EPYC).", "phonopy, phonon spectrum and thermal properties from given force constants (9 atoms): 2 s on 4 vCPUs (AMD EPYC).", "phonopy, phonon density of states from given force constants (9 atoms): 2 s on 4 vCPUs (AMD EPYC).", "phonopy, phonon dispersion from given force constants (9 atoms): 1 s on 4 vCPUs (AMD EPYC).", "Together these used 6.6 vCPU-hours."]}}